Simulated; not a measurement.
{"series": "Ions by the loss of OMe from MPh(OMe)3, in the gas", "what_changes": "the central atom, M", "about": "These values are gathered from the members' own records, and the series may have further members that aren't given here. A pair of members is compared in the methods that have both. The methods disagree on it if two put it in opposite orders, each by more than any stated margin, and it's otherwise too close to tell if one is within that margin. Signs are counted likewise. A percentage is null where the mean size is within the margin. Agreement between methods doesn't show that they're right.", "quantities": [{"quantity": "the threshold at 0 K of dissociative attachment, with the electron on what is lost, in eV", "methods_and_checks": ["A threshold is the least energy that an electron has to bring for the parts at rest, with no barrier or resonance calculated, and a negative one means that the step gives out energy. Single points in PySCF, in a triple-zeta basis with diffuse functions (quadruple zeta for CCSD(T)), on ωB97X-D3(BJ) structures, with a shared spin–orbit shift and, unless the value is vertical, zero-point energy. A member may never have been made. Each ion has the lowest form that any start reached. Other isomers weren't searched for, and may lie lower. Thresholds of attachment aren't checked against measurements."], "members": [{"member": "e⁻ + TiPh(OMe)3 → TiPh(OMe)2 + OCH3⁻", "ωB97M-V": 2.65, "PBE0-D3(BJ)": 2.74, "r²SCAN-D4": 2.96, "B2GP-PLYP-D3(BJ)": 2.95}, {"member": "e⁻ + ZrPh(OMe)3 → ZrPh(OMe)2 + OCH3⁻", "ωB97M-V": 3.58, "PBE0-D3(BJ)": 3.49, "r²SCAN-D4": 3.45, "B2GP-PLYP-D3(BJ)": 3.66}, {"member": "e⁻ + HfPh(OMe)3 → HfPh(OMe)2 + OCH3⁻", "ωB97M-V": 3.88, "PBE0-D3(BJ)": 3.77, "r²SCAN-D4": 3.73, "B2GP-PLYP-D3(BJ)": 3.94}, {"member": "e⁻ + SiPh(OMe)3 → SiPh(OMe)2 + OCH3⁻", "ωB97M-V": 3.83, "PBE0-D3(BJ)": 3.56, "r²SCAN-D4": 3.5, "B2GP-PLYP-D3(BJ)": 3.75}], "agreement": {"margin": 0.05, "all methods": {"on_each_member's_sign": {"agree": 4, "disagree": 0}, "on_each_pair's_order": {"agree": 4, "disagree": 0, "too_close_to_tell": 2}}, "PBE0-D3(BJ) against ωB97M-V": {"on_each_member's_sign": {"agree": 4, "disagree": 0}, "on_each_pair's_order": {"agree": 5, "disagree": 0, "too_close_to_tell": 1}, "mean_difference": -0.095, "mean_absolute_difference_as_percent_of_the_mean_size": 4.0, "mean_absolute_difference_in_changes_between_members_as_percent_of_their_mean_size": 27.9}, "r²SCAN-D4 against ωB97M-V": {"on_each_member's_sign": {"agree": 4, "disagree": 0}, "on_each_pair's_order": {"agree": 4, "disagree": 0, "too_close_to_tell": 2}, "mean_difference": -0.075, "mean_absolute_difference_as_percent_of_the_mean_size": 6.6, "mean_absolute_difference_in_changes_between_members_as_percent_of_their_mean_size": 49.2}, "B2GP-PLYP-D3(BJ) against ωB97M-V": {"on_each_member's_sign": {"agree": 4, "disagree": 0}, "on_each_pair's_order": {"agree": 5, "disagree": 0, "too_close_to_tell": 1}, "mean_difference": 0.09, "mean_absolute_difference_as_percent_of_the_mean_size": 3.7, "mean_absolute_difference_in_changes_between_members_as_percent_of_their_mean_size": 29.4}}}, {"quantity": "the threshold at 0 K of dissociative ionisation, in eV", "methods_and_checks": ["A threshold is the least energy that an electron has to bring for the parts at rest, with no barrier or resonance calculated, and a negative one means that the step gives out energy. Single points in PySCF, in a triple-zeta basis with diffuse functions (quadruple zeta for CCSD(T)), on ωB97X-D3(BJ) structures, with a shared spin–orbit shift and, unless the value is vertical, zero-point energy. A member may never have been made. Each ion has the lowest form that any start reached. Other isomers weren't searched for, and may lie lower. The check that follows covers only the members that are marked as within it. On 16 measured thresholds of dissociative ionisation (of halomethanes, three hydrides and three carbonyls), ωB97M-V is off by a mean of 0.25 eV (2.1%), which passes the limit of 3% that was set beforehand, as do its trends."], "members": [{"member": "e⁻ + TiPh(OMe)3 → TiPh(OMe)2⁺ (rearranged) + OCH3 + 2 e⁻", "note": "TiPh(OMe)2⁺ has 1 new Ti–C contact at a bonding distance (2.34 Å) and 1 new Ti–H contact at a bonding distance (2.15 Å). So this value isn't comparable with an intact ion's.", "ωB97M-V": 10.58, "PBE0-D3(BJ)": 10.42, "r²SCAN-D4": 10.39, "B2GP-PLYP-D3(BJ)": 10.59}, {"member": "e⁻ + ZrPh(OMe)3 → ZrPh(OMe)2⁺ (rearranged) + OCH3 + 2 e⁻", "note": "ZrPh(OMe)2⁺ has 1 new Zr–C contact at a bonding distance (2.51 Å) and 1 new Zr–H contact at a bonding distance (2.28 Å). So this value isn't comparable with an intact ion's.", "ωB97M-V": 10.63, "PBE0-D3(BJ)": 10.45, "r²SCAN-D4": 10.38, "B2GP-PLYP-D3(BJ)": 10.69}, {"member": "e⁻ + HfPh(OMe)3 → HfPh(OMe)2⁺ (rearranged) + OCH3 + 2 e⁻", "note": "HfPh(OMe)2⁺ has 1 new Hf–C contact at a bonding distance (2.50 Å) and 1 new Hf–H contact at a bonding distance (2.27 Å). So this value isn't comparable with an intact ion's.", "ωB97M-V": 10.96, "PBE0-D3(BJ)": 10.76, "r²SCAN-D4": 10.73, "B2GP-PLYP-D3(BJ)": 11.01}, {"member": "e⁻ + SiPh(OMe)3 → SiPh(OMe)2⁺ + OCH3 + 2 e⁻", "ωB97M-V": 10.84, "PBE0-D3(BJ)": 10.67, "r²SCAN-D4": 10.67, "B2GP-PLYP-D3(BJ)": 10.84}], "agreement": {"margin": 0.05, "all methods": {"on_each_member's_sign": {"agree": 4, "disagree": 0}, "on_each_pair's_order": {"agree": 5, "disagree": 0, "too_close_to_tell": 1}}, "PBE0-D3(BJ) against ωB97M-V": {"on_each_member's_sign": {"agree": 4, "disagree": 0}, "on_each_pair's_order": {"agree": 5, "disagree": 0, "too_close_to_tell": 1}, "mean_difference": -0.178, "mean_absolute_difference_as_percent_of_the_mean_size": 1.7, "mean_absolute_difference_in_changes_between_members_as_percent_of_their_mean_size": 9.6}, "r²SCAN-D4 against ωB97M-V": {"on_each_member's_sign": {"agree": 4, "disagree": 0}, "on_each_pair's_order": {"agree": 5, "disagree": 0, "too_close_to_tell": 1}, "mean_difference": -0.21, "mean_absolute_difference_as_percent_of_the_mean_size": 2.0, "mean_absolute_difference_in_changes_between_members_as_percent_of_their_mean_size": 20.7}, "B2GP-PLYP-D3(BJ) against ωB97M-V": {"on_each_member's_sign": {"agree": 4, "disagree": 0}, "on_each_pair's_order": {"agree": 5, "disagree": 0, "too_close_to_tell": 1}, "mean_difference": 0.03, "mean_absolute_difference_as_percent_of_the_mean_size": 0.3, "mean_absolute_difference_in_changes_between_members_as_percent_of_their_mean_size": 16.3}}}, {"quantity": "the threshold at 0 K of dissociative attachment, with the electron on what remains, in eV", "methods_and_checks": ["A threshold is the least energy that an electron has to bring for the parts at rest, with no barrier or resonance calculated, and a negative one means that the step gives out energy. Single points in PySCF, in a triple-zeta basis with diffuse functions (quadruple zeta for CCSD(T)), on ωB97X-D3(BJ) structures, with a shared spin–orbit shift and, unless the value is vertical, zero-point energy. A member may never have been made. Each ion has the lowest form that any start reached. Other isomers weren't searched for, and may lie lower. Thresholds of attachment aren't checked against measurements."], "members": [{"member": "e⁻ + TiPh(OMe)3 → TiPh(OMe)2⁻ + OCH3", "ωB97M-V": 3.57, "PBE0-D3(BJ)": 3.54, "r²SCAN-D4": 3.78, "B2GP-PLYP-D3(BJ)": 4.05}, {"member": "e⁻ + ZrPh(OMe)3 → ZrPh(OMe)2⁻ + OCH3", "note": "The methods disagree on the spin of ZrPh(OMe)2⁻: the triplet is lower in r²SCAN-D4, by up to 0.02 eV. The relaxed ZrPh(OMe)2⁻ is taken as the singlet in every method.", "ωB97M-V": 4.62, "PBE0-D3(BJ)": 4.49, "r²SCAN-D4": 4.4, "B2GP-PLYP-D3(BJ)": 4.71}, {"member": "e⁻ + HfPh(OMe)3 → HfPh(OMe)2⁻ + OCH3", "ωB97M-V": 4.9, "PBE0-D3(BJ)": 4.79, "r²SCAN-D4": 4.82, "B2GP-PLYP-D3(BJ)": 4.97}, {"member": "e⁻ + SiPh(OMe)3 → SiPh(OMe)2⁻ + OCH3", "ωB97M-V": 3.72, "PBE0-D3(BJ)": 3.6, "r²SCAN-D4": 3.6, "B2GP-PLYP-D3(BJ)": 3.88}], "agreement": {"margin": 0.05, "all methods": {"on_each_member's_sign": {"agree": 4, "disagree": 0}, "on_each_pair's_order": {"agree": 5, "disagree": 1}}, "PBE0-D3(BJ) against ωB97M-V": {"on_each_member's_sign": {"agree": 4, "disagree": 0}, "on_each_pair's_order": {"agree": 6, "disagree": 0}, "mean_difference": -0.0975, "mean_absolute_difference_as_percent_of_the_mean_size": 2.3, "mean_absolute_difference_in_changes_between_members_as_percent_of_their_mean_size": 6.3}, "r²SCAN-D4 against ωB97M-V": {"on_each_member's_sign": {"agree": 4, "disagree": 0}, "on_each_pair's_order": {"agree": 5, "disagree": 1}, "mean_difference": -0.0525, "mean_absolute_difference_as_percent_of_the_mean_size": 3.7, "mean_absolute_difference_in_changes_between_members_as_percent_of_their_mean_size": 27.2}, "B2GP-PLYP-D3(BJ) against ωB97M-V": {"on_each_member's_sign": {"agree": 4, "disagree": 0}, "on_each_pair's_order": {"agree": 5, "disagree": 1}, "mean_difference": 0.2, "mean_absolute_difference_as_percent_of_the_mean_size": 4.8, "mean_absolute_difference_in_changes_between_members_as_percent_of_their_mean_size": 26.6}}}]}